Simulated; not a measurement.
{"formula": "RbPtSi", "space_group": "Cmce", "property": "orbital make-up of the electronic states", "method": {"name": "r²SCAN, with Löwdin's projections of the states", "program": "our DFT code", "known_error": "In our tests on 61 crystals, our DFT code and VASP agreed within 0.05 eV on a centre and 1 point on a share nine times in ten, but another choice of orbitals often changes a share by 10 to 60% of itself, and typically moves a centre by 0.1 eV, or by 0.3 for an early metal's d and 0.7 for a metal's p."}, "notes": ["Our DFT code projects the states on free atoms' orbitals, made orthogonal by Löwdin's method, and our own script averages over energy, so counts and shares are approximate.", "A shell's centre is the mean energy of the middle 80% of its filled states, over all its element's atoms, and its marks are the means around their 10% and 90% points. Its count includes its share of the bonds, so a formally empty shell has one too.", "Energies are from the Fermi level, and states are counted down to −12 eV, or −17 for Rb 4p and Si 3p. A shell may have gaps between its marks, so its centre is a mean and needn't be a level. Weight in a distant band can pull a mark far out, and the centre too.", "Densities of states are of both spins, and are converged to about 5%, except beside narrow peaks and in dips. Those at the Fermi level are averaged over about 0.1 eV, so beside a steep edge they take in its tail.", "The empty d shell of Rb isn't projected on, though those of Ca, Sr and Ba are. So the other atoms' figures take in part of that weight, and can read up to about a fifth higher than they would beside one of those three.", "The rest of the states lies in shells that aren't named, such as most elements' outer s, or in no orbital, as between the atoms. Most metals' empty p shells aren't projected on, so their neighbours' counts and shares take in part of that weight.", "These states are calculated without spin–orbit coupling, which would split Pt 5d and Rb 4p."], "structure": {"cell": {"a": 11.442, "b": 7.806, "c": 7.806}, "sites": [["Rb", "8d", 0.1954, 0, 0], ["Pt", "8f", 0, 0.1279, 0.3721], ["Si", "8f", 0, 0.1675, 0.6674]], "relaxed_in": "r²SCAN", "starting_structure": "a calculated one from the Alexandria database"}, "values": {"filled_shells": {"Rb 4p": {"electrons_per_atom": 6.0, "centre_eV": -12.01, "lower_mark_eV": -12.2, "upper_mark_eV": -11.8}, "Pt 5d": {"electrons_per_atom": 9.1, "centre_eV": -3.67, "lower_mark_eV": -5.9, "upper_mark_eV": -2.6}, "Si 3p": {"electrons_per_atom": 3.0, "centre_eV": -2.81, "lower_mark_eV": -5.8, "upper_mark_eV": -0.5}}, "states_at_the_fermi_level_per_eV_per_atom": 0.23, "mean_states_per_eV_per_atom_in_ranges_from_the_fermi_level": {"−1.5 to 0 eV": 0.38, "−0.3 to 0 eV": 0.23, "0 to 0.3 eV": 0.2, "0 to 1.5 eV": 0.38}, "shares_at_the_fermi_level_percent": {"Si 3p": 57, "Pt 5d": 18, "the rest": 25}, "states_at_the_fermi_level_per_eV_per_atom_of_its_element": {"Pt 5d": 0.13, "Si 3p": 0.39}}, "ground_state": {"method": "r²SCAN", "program": "our DFT code", "energy_above_hull_meV_per_atom": 0, "magnetic_order": "none"}, "notes_on_the_results": {"notes": ["Within 1.5 eV of the Fermi level the density of states, per eV and atom and averaged over about 0.1 eV, is highest (0.73) at −0.55 eV. It stays above half of that from −1.13 to −0.33 eV. Within 1.5 eV of the Fermi level it is lowest (0.16) at +0.10 eV."]}, "run_times": {"this_property": ["Our DFT code, r²SCAN single point with density of states (12 atoms, 180 k-points, 900-point k-mesh for the density of states): 43 s on 16 vCPUs (Intel Xeon)."]}}